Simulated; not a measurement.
{"formula": "PuBrF", "space_group": "P4/nmm", "property": "magnetic ordering temperature, exchange couplings and magnons", "method": {"name": "r²SCAN linear response, with a classical Monte Carlo", "program": "The DFT code and UppASD 6.0.2", "known_error": "Our tests had too few crystals with such spins to give its error, but a weak ferromagnet's temperature can be over ten times too high."}, "notes": ["These values belong to the calculated collinear order, which may well not be the real one, and another order would have others.", "The spins are turned slightly, with all the electrons free to relax, and the energy is mapped on E = −Σ J e·e over pairs of unit vectors, so a positive J favours parallel spins.", "The response is on a k-mesh of 432 points, with 132 empty bands and a smearing of 0.1 eV.", "The response leaves out the U with which the crystal was relaxed.", "The Curie–Weiss temperature is much rougher than an ordering temperature, and can have the wrong sign where couplings compete.", "The remaining notes are on the crystal's structure and ground state.", "The ground state's moments on plutonium are the spins alone, without the orbital moments that spin–orbit coupling brings. The real moments on plutonium, and their order, may be quite different, and in many such metals they vanish.", "r²SCAN+U can choose the wrong magnetic order, or give one to a crystal that really has none."], "caution": "Some of these results are doubtful; see the notes after them.", "values": {"neel_temperature_K": null}, "structure": {"origin_choice": 2, "cell": {"a": 4.211, "c": 7.331}, "sites": [["Pu", "2c", 0.25, 0.25, 0.199], ["Br", "2c", 0.25, 0.25, 0.6477], ["F", "2a", 0.75, 0.25, 0]], "relaxed_in": "r²SCAN+U (U = 1 eV on Pu)", "starting_structure": "a calculated one from the Alexandria database"}, "ground_state": {"method": "r²SCAN+U", "program": "dft", "energy_above_hull_meV_per_atom": 0, "magnetic_order": "antiferromagnetic", "kind_of_order_is_decided_in_this_method": false}, "notes_on_the_results": {"notes": ["Because of the f moments of Pu, none of the figures below is given as a value.", "An oxide or a halide without a gap is often a false metal, whose couplings can be far from the real crystal's.", "In this calculation it is a metal. Its spins are Pu 6.00 μB, with what they induce around them. Spin–orbit coupling is left out, and the functional describes the f moments of Pu badly, so what follows may be far from the truth.", "The chief couplings in meV, each with the first atom's number of such neighbours and how their spins lie: Pu–Pu −0.72 (4 at 4.17 Å, opposed), +6.28 (4 at 4.21 Å, parallel), +1.27 (4 at 5.32 Å, parallel), +3.42 (4 at 5.96 Å, parallel), +1.10 (2 at 7.33 Å, opposed).", "All of one atom's couplings add up to: Pu +45.0 meV. In such a sum each counts as positive where it favours this order. The model fades them out between 7 and 14 Å, and each sum is of the faded ones, though the chief couplings are given whole. In the model, parallel spins lie 0.50 meV per spin above this order, with the structure held.", "Cooled in UppASD, the model ends in a spiral or canted state, 0.18 meV per spin below this order. That gain is 0.8% of the cooled state's energy. In that state the Pu–Pu pairs at 4.17 Å that are opposed in this order have a mean cosine of −0.54, and the Pu–Pu pairs at 7.33 Å that are opposed in this order have a mean cosine of 0.00.", "In a classical Monte Carlo (UppASD) the cooled state orders at 118 K, against 175 K in mean field. That state isn't the collinear order that was calculated, but is nearly level with it and has no net moment either. The Curie–Weiss temperature is +170 K.", "The remaining notes are on the crystal's structure and ground state.", "The lowest calculated mixture of competing phases rests on the fitted energy of Pu, with which that metal's compounds can be off by 1 eV for each of its atoms. Alloys and other metal-rich compounds of Pu are left out in r²SCAN+U, and one of them might lower the mixture.", "The magnetic order is undecided, since the lowest states are too close to rank with confidence.", "The crystal comes out as a metal with its U, which suits insulators: a U favours moments, and an order of charges or orbitals that would open a gap can be missed.", "Spin–orbit coupling takes the ground state's density of states at the Fermi level from 0.15 to 0.00 per eV per atom."]}, "run_times": {"this_property": ["r²SCAN single point (12 atoms, 64 k-points, spin-polarised, light settings): 55 s on 4 vCPUs (Intel Xeon).", "r²SCAN single point with exchange couplings (12 atoms, 432 k-points, spin-polarised): 38 min on 16 vCPUs (Intel Xeon).", "UppASD, classical Heisenberg Monte Carlo temperature scan with the model's ground state (4 spins and 356 couplings per cell, supercells of some thousands of spins): 59 s on 16 vCPUs (AMD EPYC).", "Together these used 11 vCPU-hours."]}}